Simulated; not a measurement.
{"molecule": "PtO(OH)", "what": "The cross section and rate for the ionisation of hydroxooxoplatinum by electrons, with its polarisability, in the gas", "formula": "HO2Pt", "ligands": {"OH": "hydroxo"}, "about": "Each species is calculated as one molecule in vacuum, in its lowest form found. Molecules are chosen to fill series, and some have never been made.", "series": ["The ions of MO(OH), in the gas", "The ions of Pt(O)X, in the gas", "The ions of PtO(OH)ₙ, in the gas"], "method": {"structure": "The lowest form found of the neutral, a doublet, from starts that the learned potential OrbMol-v2 proposed. It was relaxed in ωB97X-D3(BJ), in PySCF.", "cross_section": "The binary-encounter-Bethe (BEB) model of Kim and Rudd (Phys. Rev. A 50, 3954), a formula with no fitted constant, on the binding and kinetic energies of Hartree–Fock orbitals from PySCF 2.15.1. Those are in def2-TZVP. The level with the largest share (93%) of the orbital that ωB97X-D3(BJ)'s ion lacks is moved to ωB97M-V's vertical ionisation energy, as is any that lies above that, and the others keep Hartree–Fock's energies, which are often too deep. The rates depend strongly on those levels, so they're rougher than the peak. It's the total over all the ions that a collision gives, but leaves out excitation followed by autoionisation. Orbitals of like energies are listed together. Atoms beyond Ne have that basis uncontracted, and SBKJC core potentials, after Huo and Kim (Chem. Phys. Lett. 319, 576). Ionisation from those cores is left out.", "on_G₀W₀'s_levels": "The same sum, on ωB97X-D3(BJ)'s orbitals in that basis, with their binding energies from PySCF's G₀W₀ (density-fitted, by analytic continuation), and with no level moved. Each estimates a band of the photoelectron spectrum, without spin–orbit coupling, though beyond about 20 eV a real band often breaks up into satellites. Levels that DFT puts deeper than 40 eV only keep DFT's energies, and are marked so. A level's make-up is Löwdin's, in the free atoms' orbitals. Each spin has levels of its own, which only roughly stand for the ion's multiplets.", "dipole_and_polarisability": "ωB97M-V without its VV10 term, in PySCF, with all electrons in x2c-TZVPPall and diffuse functions. The polarisability is the electronic part alone, from the dipole in small static fields."}, "checks_against_measurements": ["On 1 measured peak cross section of a transition metal's compound, BEB on Hartree–Fock's levels is off by 0.30 Å² (2.0%), but that is too few to judge. BEB on G₀W₀'s levels is off by 9.7%.", "The rates, and the cross sections away from the peak, aren't checked.", "On 23 measured first photoelectron bands of transition metals' compounds (mostly closed shells), G₀W₀ is off by a mean of 0.25 eV (2.6%) and at most 0.7 eV, which passes the limit of 5% that was set beforehand. Their deeper levels aren't checked.", "On 16 measured polarisabilities (of hydrides, halides, three metallocenes and OsO4), ωB97M-V is off by a mean of 0.31 Å³ (3.6%), which passes the limit of 6% that was set beforehand, as do its trends. It had no case like this one, so this counts as unchecked."], "doubts": ["Some of these results are doubtful; see the notes after them."], "vertical_ionisation_energy_eV": {"ωB97M-V": 10.32, "PBE0-D3(BJ)": 10.27, "r²SCAN-D4": 10.32, "B2GP-PLYP-D3(BJ)": 10.72, "CCSD(T)": 10.54}, "Hartree–Fock_orbitals_[binding_eV,kinetic_eV,electrons]": [[10.8, 41.7, 1, "moved to the ionisation energy"], [10.9, 56.1, 1], [12.1, 58.7, 1], [12.3, 74.2, 1], [12.5, 56.9, 1], [13.5, 64.8, 4], [13.9, 58.4, 1], [14.5, 61.0, 1], [15.4, 65.6, 1], [16.0, 56.1, 1], [17.2, 60.9, 1], [17.7, 62.0, 1], [19.4, 65.3, 1], [19.6, 57.7, 1], [20.3, 62.6, 2], [33.0, 78.6, 1], [35.7, 73.8, 2], [39.0, 86.1, 1], [72.8, 64.1, 4], [73.7, 63.7, 2], [123.2, 49.1, 2], [561.0, 794.6, 4]], "BEB_cross_section_Å²": {"12 eV": 0.129, "15 eV": 0.774, "20 eV": 2.31, "30 eV": 4.83, "50 eV": 7.14, "70 eV": 7.89, "100 eV": 8.05, "200 eV": 6.91, "500 eV": 4.34, "1000 eV": 2.71}, "its_peak": {"eV": 92, "Å²": 8.07}, "BEB_rate_coefficient_for_Maxwellian_electrons_m³_per_s": {"kT = 2 eV": {"value": 1.1e-16, "with_the_methods'_highest_and_lowest_ionisation_energies": [1e-16, 1.1e-16]}, "kT = 3 eV": {"value": 1.1e-15, "with_the_methods'_highest_and_lowest_ionisation_energies": [1e-15, 1.1e-15]}, "kT = 5 eV": {"value": 8.2e-15, "with_the_methods'_highest_and_lowest_ionisation_energies": [8e-15, 8.2e-15]}, "kT = 10 eV": {"value": 4.8e-14, "with_the_methods'_highest_and_lowest_ionisation_energies": [4.7e-14, 4.8e-14]}}, "on_G₀W₀'s_levels": {"G₀W₀_levels_[binding_eV,kinetic_eV,electrons,make-up]": [[10.3, 42.5, 1, "41% Pt 6s, 35% Pt 5d"], [10.4, 48.8, 1, "38% Pt 5d, 34% Pt 6s"], [10.5, 72.7, 1, "50% Pt 5d, 41% O 2p"], [11.5, 64.9, 2, "74% Pt 5d, 24% O 2p"], [11.8, 65.2, 2, "80% Pt 5d"], [12.8, 61.2, 2, "66% O 2p, 31% Pt 5d"], [13.0, 60.7, 1, "68% O 2p, 31% Pt 5d"], [13.4, 65.6, 1, "88% O 2p"], [13.7, 61.4, 1, "63% O 2p, 33% Pt 5d"], [15.0, 57.6, 1, "55% O 2p, 42% Pt 5d"], [15.1, 63.4, 1, "74% O 2p"], [15.4, 61.8, 2, "58% O 2p, 36% Pt 5d"], [16.1, 61.2, 1, "52% O 2p, 43% Pt 5d"], [18.6, 57.5, 2, "64% O 2p"], [29.1, 82.0, 1, "86% O 2s"], [30.4, 83.7, 1, "88% O 2s"], [31.7, 74.7, 2, "74% O 2s"], [65.4, 64.9, 4, "100% Pt 5p", "DFT's"], [67.0, 64.2, 2, "98% Pt 5p", "DFT's"], [111.9, 50.4, 2, "99% Pt 5s", "DFT's"], [524.9, 793.9, 4, "100% O 1s", "DFT's"]], "BEB_cross_section_Å²": {"12 eV": 0.259, "15 eV": 1.23, "20 eV": 3.23, "30 eV": 6.05, "50 eV": 8.56, "70 eV": 9.3, "100 eV": 9.37, "200 eV": 7.92, "500 eV": 4.92, "1000 eV": 3.05}, "its_peak": {"eV": 86, "Å²": 9.43}, "BEB_rate_coefficient_for_Maxwellian_electrons_m³_per_s": {"kT = 2 eV": 1.8e-16, "kT = 3 eV": 1.6e-15, "kT = 5 eV": 1.1e-14, "kT = 10 eV": 6.1e-14}, "agreement": "Its first level, at 10.26 eV, is 1% below ωB97M-V's vertical ionisation energy. Its peak is 17% above that on Hartree–Fock's levels, and its rate at kT = 3 eV is 50% above theirs."}, "in_ωB97M-V": {"dipole_moment_D": 2.09, "mean_polarisability_Å³": 6.73}, "atoms_in_ωB97X-D3(BJ)_Å": "Pt 0.000 0.000 0.000; O -0.456 0.491 -1.567; O 0.255 -1.093 1.467; H -0.506 -1.282 2.029", "notes_on_the_results": {"doubts": ["In the reference determinant of CCSD(T), PtO(OH) is a mixture of spins (⟨S²⟩ is 0.99, against 0.75 for a pure doublet), which makes CCSD(T) and B2GP-PLYP-D3(BJ) less sure.", "In ωB97M-V, PtO(OH)⁺ at the neutral's structure is a mixture of spins (⟨S²⟩ is 2.28, against 2.00 for a pure triplet), and no energy is corrected for that."]}, "run_times": ["ωB97X-D3(BJ) relaxations of a neutral species, with its vibrations, and its single points in four functionals and with spin–orbit coupling, and its ions at that structure, its Hartree–Fock orbitals and its dipole in small fields, in PySCF (4 atoms): 822 s on 4 vCPUs (AMD EPYC).", "ωB97X-D3(BJ) single points of a neutral and its cation, with the neutral's Hartree–Fock orbitals and G0W0 levels, in PySCF (4 atoms): 58 s on 4 vCPUs (AMD EPYC)."]}